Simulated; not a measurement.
{"formula": "Li3OBr", "space_group": "Pm-3m", "property": "elastic stiffness", "method": {"name": "r²SCAN, from the stresses under strains of about 1% with the atoms relaxed, at 0 K", "program": "dft", "known_error": "In our tests of r²SCAN on semiconductors and insulators without moments, the bulk modulus was typically 6% from the measured one (167 crystals), and the shear modulus 4%, mostly too high (57)."}, "notes": ["The constants are the independent ones, in Voigt's notation.", "The first three moduli are a polycrystal's, as Hill's means of Reuss's and Voigt's bounds, and they give the sound speeds and the Debye temperature. The hydrostatic bulk modulus is a single crystal's, in the limit of zero pressure. The minimum conductivity is Cahill's estimate of what vibrations alone would carry in the same solid fully disordered, at high temperature, and isn't the crystal's.", "An elastically stable crystal can still have unstable vibrations.", "The remaining notes are on the crystal's structure and ground state.", "The gap in r²SCAN is typically 20 to 30% too narrow, by our tests."], "structure": {"cell": {"a": 3.953}, "sites": [["Li", "3c", 0, 0.5, 0.5], ["O", "1b", 0.5, 0.5, 0.5], ["Br", "1a", 0, 0, 0]], "relaxed_in": "r²SCAN", "starting_structure": "a calculated one from the Materials Project"}, "values": {"bulk_modulus_GPa": 53.3, "shear_modulus_GPa": 40.1, "young_modulus_GPa": 96.1, "poisson_ratio": 0.2, "elastically_stable": true, "elastic_constants_GPa": {"C11": 92.2, "C12": 33.8, "C44": 49.5}, "density_g_per_cm3": 3.14, "hydrostatic_bulk_modulus_GPa": 53.3, "bulk_modulus_bounds_GPa": [53.3, 53.3], "shear_modulus_bounds_GPa": [38.8, 41.4], "universal_anisotropy_index": 0.34, "bulk_over_shear_modulus": 1.33, "young_moduli_along_x_y_z_GPa": [74.1, 74.1, 74.1], "linear_compressibilities_along_x_y_z_per_TPa": [6.26, 6.26, 6.26], "longitudinal_sound_speed_km_per_s": 5.83, "transverse_sound_speed_km_per_s": 3.57, "mean_sound_speed_km_per_s": 3.94, "debye_temperature_K": 508, "minimum_lattice_thermal_conductivity_W_per_m_K": 1.4}, "ground_state": {"method": "r²SCAN", "program": "dft", "energy_above_hull_meV_per_atom": 40, "magnetic_order": "none"}, "run_times": {"this_property": ["r²SCAN relaxation in a fixed cell for the elastic constants, 2 runs (5 atoms, 500 k-points, 1 step): 7 s each on 4 vCPUs (AMD EPYC)."]}}